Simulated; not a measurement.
{"subject": "2H-WS₂ with Os on 4.17% of the W sites (7.7×10²⁰ cm⁻³)", "series": ["Dopants on 4.17% of the W sites of 2H-WS₂ (7.7×10²⁰ cm⁻³)", "Os on W in 2H-WS₂"], "host": {"name": "2H-WS₂", "space_group": "P6_3/mmc", "conventional_vectors_ang": {"a": [3.17, 0.0, 0.0], "b": [-1.585, 2.746, 0.0], "c": [0.0, 0.0, 12.494]}, "about": "Its lattice was relaxed beforehand in our DFT code, with r²SCAN+rVV10. It's the bulk layered crystal, and not a monolayer. Where the cell has several layers, only one holds a dopant.", "conduction_edge_at": "0.53 of the way from Γ to K", "valence_edge_at": "Γ"}, "cell": {"about": "One neutral dopant in a periodic cell with the undoped lattice, so the dopants form an ordered array, all of them substitutional, with no pairs, clusters or compensating defects. It doesn't show whether so much can be dissolved, or how much of it would be active in a real sample. In particular, one neutral dopant can't form a negative DX centre by taking another's electron.", "formula": "W23S48Os", "nearest_dopants_apart_ang": 11.0, "vectors_ang": [[0.0, -10.983, 0.0], [-9.511, -5.491, 0.0], [0.0, 0.0, -12.494]]}, "structure": {"method": "r²SCAN+rVV10 in VASP 6.6.1 (our patched build), on a k-mesh of 3×3×3, through Γ, with our own optimiser. PBEsol first relaxed 6 starts with no symmetry in a cell of 72 atoms: the dopant on its site, with its neighbours moved out or in, with a bond broken in either of two ways, and shaken. r²SCAN+rVV10 then relaxed the lowest few there, each with the symmetry that it nearly had, and the best once more with no symmetry and a bond stretched. A form with less symmetry is taken only if it's lower by about 0.03 eV. In r²SCAN+rVV10, a dopant whose valence differs from the replaced atom's began with a moment, and unless one is given lost it, or was lower without it. A hybrid's own relaxation, which wasn't run, might trap a carrier that this leaves free.", "known_error": "The search can miss a lower form for a dopant with two or more spare electrons. ", "site": "W site, beside 6 S", "point_group": "mm2", "keeps_the_site's_symmetry": false, "dopant's_move_ang": 0.29, "bonds_ang": ["S 2.325", "S 2.325", "S 2.416", "S 2.416", "S 2.416", "S 2.416"], "the_replaced_atom's_bonds_ang": ["S 2.409", "S 2.409", "S 2.409", "S 2.409", "S 2.409", "S 2.409"], "atoms_near_the_dopant_ang": ["Os 0.000 0.000 0.000", "S 0.000 1.664 1.625", "S 0.000 1.664 -1.625", "S -1.475 -1.199 1.491", "S -1.475 -1.199 -1.491", "S 1.475 -1.199 1.491", "S 1.475 -1.199 -1.491", "W -1.569 2.491 0.000", "W 1.569 2.491 0.000", "W 3.144 -0.300 0.000", "W -3.144 -0.300 0.000", "W -1.571 -3.142 0.000", "W 1.571 -3.142 0.000", "S 3.161 1.537 -1.559", "S -3.161 1.537 -1.559", "S 3.161 1.537 1.559", "S -3.161 1.537 1.559"], "other_forms": [{"energy_over_it_eV": 0.4, "site": "W site, beside 6 S", "point_group": "-6m2", "keeps_the_site's_symmetry": true, "dopant's_move_ang": 0.0, "bonds_ang": ["S 2.386", "S 2.386", "S 2.386", "S 2.386", "S 2.386", "S 2.386"], "moment_bohr_magnetons": 1.81}, {"energy_over_it_eV": 0.5, "site": "W site, beside 6 S", "point_group": "m", "keeps_the_site's_symmetry": false, "dopant's_move_ang": 0.28, "bonds_ang": ["S 2.318", "S 2.318", "S 2.324", "S 2.389", "S 2.389", "W 3.049", "W 3.049", "S 3.072"]}]}, "lattice_strain": {"method": "r²SCAN+rVV10 in VASP 6.6.1 (our patched build): the doped cell's stress, less the undoped cell's and corrected for the plane waves' cutoff and the forces left on its atoms, over the host's stiffness. This is the strain that would free the cell, to first order, averaged over the dopant's orientations. It includes the free carriers' own effect. The bands below are at the undoped lattice, and the gap's further change is the undoped host's under this strain, in r²SCAN+rVV10.", "known_error": "Against measured lattices, for 17 dopants in Si, Ge, diamond, GaAs, GaSb and two oxides, the median error in the strain over the dopants' density was 0.25 Å³, or 9%, with every sign right, which passed our check. In those oxides, Nb's in SrTiO₃ was 1% too large, and Sn's in In₂O₃ 37% too small. It has no layered host.", "mean_linear_strain_percent": 0.037, "by_axis_percent": {"across c": 0.088, "along c": -0.064}, "linear_strain_over_the_dopants'_density_ang3": 0.49, "gap's_further_change_eV": -0.004}, "bands": {"method": "Each method is a self-consistent run in VASP 6.6.1 (our patched build) on the structure above, with a Gaussian smearing of 0.08 eV and no spin–orbit coupling. Our own script unfolds its orbitals by projecting them on the host's Bloch states. A doped cell's band edge is where most of the weight of the host's edge state has gone, so the dopant's own states may lie in the gap beyond it. Where the dopant splits degenerate states, an edge or valley is the mean of those that fold onto one k-point of the cell. Changes are from the same cell with no dopant, and an edge's own shift is against the mean potential at the cores of the host's atoms beyond the dopant's neighbours. A share on an atom is that of the weight within all the atoms' spheres. Carriers count as free where over half of their orbital (or 35%, if that gives a whole number of them) lies on the host's few states nearest the edge, or nearly all on its nearest dozen, and the edge itself holds some. Two filled orbitals that share one such state evenly count as one. The plane waves reach 330 eV, with the PAW files Os_pv, S_GW and W_sv. Levels are from the doped cell's valence edge, and their ranges are over the k-points that were run. The dopant's own are the states with over a quarter of their weight on it, within the energies that were looked at. For these levels, an edge that isn't well defined is taken as the undoped cell's, aligned by the potential at the cores, or, in a cell with no free carriers or partly filled band, as its lowest empty level, if that is higher.", "known_error": "Which of a dopant's carriers are bound, and its own levels, weren't checked against measurements, and one dopant in a cell can't be a mixture of charge states. Mo on 6.25% of In₂O₃'s In sites has no free electrons here in HSE06, though measured Mo-doped films have 2 to 5×10²⁰ cm⁻³. In our tests on F in ZnO and Al in Si, a cutoff of 620 eV with finer grids moved the meta-GGAs' change of gap, Fermi level and mass by at most 1%. For Al in 54 atoms of Si, a finer k-mesh moved HSE06's by 3%, 1% and under 1%. The array's shape matters. For 147 dopants in two shapes of cell, scaled to one concentration, r²SCAN's change of gap differed by a median of 0.012 eV (28% of it), and for one in ten by over 0.04 eV, or more than its own size. ", "HSE06, a screened hybrid": {"k_mesh": "2×2×2, shifted off Γ", "spin": "It was run without spin.", "outcome": "It gives no free carriers.", "undoped_gap_eV": 1.576, "conduction_edge": {"shift_eV": -0.069, "weight_kept_percent": 82, "on_the_dopant_percent": 5.0, "split_between": [{"shift_eV": -0.237, "weight_percent": 14}, {"shift_eV": -0.158, "weight_percent": 12}, {"shift_eV": -0.026, "weight_percent": 39}, {"shift_eV": 0.031, "weight_percent": 17}, {"shift_eV": 0.336, "weight_percent": 9}]}, "valence_edge": {"note": "It isn't well defined, since the dopant spreads its weight over levels that lie well apart.", "split_between": [{"shift_eV": -0.15, "weight_percent": 70}, {"shift_eV": 0.182, "weight_percent": 26}]}, "gap_between_the_cell's_filled_and_empty_bands_at_the_k_points_run_eV": 0.992, "next_valleys": [{"band": "conduction", "at": "0.25 of the way from K to H", "from_the_edge_when_undoped_eV": 0.122, "change_eV": 0.04}], "impurity_bands_in_the_gap": [{"mean_eV": 0.27, "range_eV": [0.18, 0.33], "filled_percent": 100, "on_the_dopant_percent": 21, "on_its_neighbours_percent": 12, "can_hold_electrons": 2}], "dopant's_own_levels": [{"shell": "d", "lies": "in the conduction band", "mean_eV": 2.0, "filled_percent": 0, "on_the_dopant_percent": 30}], "energies_looked_at_eV": [-1.3, 2.9]}, "r²SCAN, a meta-GGA": {"k_mesh": "5×5×5, through Γ", "spin": "It was run without spin.", "outcome": "It gives no free carriers.", "undoped_gap_eV": 1.149, "conduction_edge": {"shift_eV": -0.071, "weight_kept_percent": 82, "on_the_dopant_percent": 5.6, "split_between": [{"shift_eV": -0.229, "weight_percent": 15}, {"shift_eV": -0.159, "weight_percent": 12}, {"shift_eV": -0.027, "weight_percent": 36}, {"shift_eV": 0.029, "weight_percent": 18}, {"shift_eV": 0.332, "weight_percent": 9}]}, "valence_edge": {"note": "It isn't well defined, since the dopant spreads its weight over levels that lie well apart.", "split_between": [{"shift_eV": -0.117, "weight_percent": 78}, {"shift_eV": 0.224, "weight_percent": 18}]}, "gap_between_the_cell's_filled_and_empty_bands_at_the_k_points_run_eV": 0.483, "next_valleys": [{"band": "conduction", "at": "0.25 of the way from K to H", "from_the_edge_when_undoped_eV": 0.168, "change_eV": 0.033}], "impurity_bands_in_the_gap": [{"mean_eV": 0.35, "range_eV": [0.22, 0.43], "filled_percent": 100, "on_the_dopant_percent": 25, "on_its_neighbours_percent": 12, "can_hold_electrons": 2}], "dopant's_own_levels": [{"shell": "d", "lies": "in the conduction band", "mean_eV": 1.35, "range_eV": [1.09, 1.5], "filled_percent": 0, "on_the_dopant_percent": 33}], "energies_looked_at_eV": [-1.3, 2.3]}, "TASK, a meta-GGA made for band gaps": {"k_mesh": "5×5×5, through Γ", "spin": "It was run without spin.", "outcome": "It gives no free carriers.", "undoped_gap_eV": 1.374, "gap_change_eV": 0.147, "conduction_edge": {"shift_eV": 0.029, "weight_kept_percent": 73, "on_the_dopant_percent": 1.4, "split_between": [{"shift_eV": -0.32, "weight_percent": 11}, {"shift_eV": -0.225, "weight_percent": 8}, {"shift_eV": -0.037, "weight_percent": 40}, {"shift_eV": 0.029, "weight_percent": 20}, {"shift_eV": 0.267, "weight_percent": 10}]}, "valence_edge": {"shift_eV": -0.119, "weight_kept_percent": 79, "on_the_dopant_percent": 8.4, "split_between": [{"shift_eV": -0.119, "weight_percent": 79}, {"shift_eV": 0.245, "weight_percent": 17}]}, "gap_between_the_cell's_filled_and_empty_bands_at_the_k_points_run_eV": 0.604, "next_valleys": [{"band": "conduction", "at": "0.25 of the way from K to H", "from_the_edge_when_undoped_eV": 0.022, "change_eV": -0.106}], "impurity_bands_in_the_gap": [{"mean_eV": 0.49, "range_eV": [0.36, 0.56], "filled_percent": 100, "on_the_dopant_percent": 25, "on_its_neighbours_percent": 12, "can_hold_electrons": 2}, {"mean_eV": 1.4, "range_eV": [1.16, 1.5], "filled_percent": 0, "on_the_dopant_percent": 27, "on_its_neighbours_percent": 13, "can_hold_electrons": 2}], "dopant's_own_levels": [{"shell": "d", "lies": "in the conduction band", "mean_eV": 1.62, "range_eV": [1.32, 1.78], "filled_percent": 0, "on_the_dopant_percent": 35}], "energies_looked_at_eV": [-1.2, 2.6], "notes": ["The cell's own gap is narrower than that between these edges, since other states lie between them."]}, "LAK, a meta-GGA made for gaps and bonding": {"k_mesh": "5×5×5, through Γ", "spin": "It was run without spin.", "outcome": "It gives no free carriers.", "undoped_gap_eV": 1.193, "conduction_edge": {"shift_eV": -0.074, "weight_kept_percent": 82, "on_the_dopant_percent": 5.4, "split_between": [{"shift_eV": -0.243, "weight_percent": 14}, {"shift_eV": -0.166, "weight_percent": 12}, {"shift_eV": -0.03, "weight_percent": 35}, {"shift_eV": 0.026, "weight_percent": 19}, {"shift_eV": 0.325, "weight_percent": 9}]}, "valence_edge": {"note": "It isn't well defined, since the dopant spreads its weight over levels that lie well apart.", "split_between": [{"shift_eV": -0.132, "weight_percent": 74}, {"shift_eV": 0.195, "weight_percent": 22}]}, "gap_between_the_cell's_filled_and_empty_bands_at_the_k_points_run_eV": 0.562, "next_valleys": [{"band": "conduction", "at": "0.25 of the way from K to H", "from_the_edge_when_undoped_eV": 0.163, "change_eV": 0.037}], "impurity_bands_in_the_gap": [{"mean_eV": 0.31, "range_eV": [0.19, 0.38], "filled_percent": 100, "on_the_dopant_percent": 24, "on_its_neighbours_percent": 12, "can_hold_electrons": 2}], "dopant's_own_levels": [{"shell": "d", "lies": "in the conduction band", "mean_eV": 1.39, "range_eV": [1.11, 1.57], "filled_percent": 0, "on_the_dopant_percent": 35}], "energies_looked_at_eV": [-1.3, 2.4]}}, "run_times": ["PBEsol relaxation of a doped cell in VASP, 6 runs (72 atoms): 416 to 789 s each on 16 vCPUs (AMD EPYC, Intel Xeon).", "r²SCAN+rVV10 relaxation of a doped cell in VASP, 5 runs (72 atoms): 1,030 to 1,750 s each on 32 vCPUs (AMD EPYC, Intel Xeon).", "r²SCAN bands of the doped cell in VASP (72 atoms): 2,983 s on 32 vCPUs (AMD EPYC).", "r²SCAN+rVV10 stress of the doped cell in VASP (72 atoms): 4,371 s on 32 vCPUs (AMD EPYC).", "r²SCAN+rVV10 stress of the undoped cell in VASP (72 atoms): 1,370 s on 32 vCPUs (AMD EPYC).", "r²SCAN bands of the undoped cell in VASP (72 atoms): 733 s on 32 vCPUs (AMD EPYC).", "TASK bands of the doped cell in VASP (72 atoms): 1,424 s on 32 vCPUs (Intel Xeon).", "TASK bands of the undoped cell in VASP (72 atoms): 1,008 s on 32 vCPUs (AMD EPYC).", "LAK bands of the doped cell in VASP (72 atoms): 1,847 s on 32 vCPUs (AMD EPYC).", "LAK bands of the undoped cell in VASP (72 atoms): 1,253 s on 32 vCPUs (AMD EPYC).", "HSE06 bands of the doped cell in VASP (72 atoms): 12,311 s on 32 vCPUs (AMD EPYC).", "HSE06 bands of the undoped cell in VASP (72 atoms): 8,681 s on 32 vCPUs (AMD EPYC)."]}